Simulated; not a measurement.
{"formula": "GeSiS3", "space_group": "P2_1/c", "property": "point defect", "of": {"defect": "Si on Ge's site"}, "method": {"name": "HSE06 supercell at one k-point, with the atoms held where r²SCAN+rVV10 left them after a search in PBEsol, and corrected for its size", "program": "VASP 6.6.1, with our DFT code for the band gap and the permittivities, and pydefect 0.10.1 for the correction", "known_error": "This sort of defect wasn't checked systematically, but donors' levels deeper than 0.1 eV were 0.3 eV from measured ones on average, and anion vacancies' 0.5 eV; it binds localised holes less deeply than our study in r²SCAN, by up to 2 eV in the widest gaps."}, "notes": ["Charges from +2 to −2 were calculated, in a supercell of 60 atoms whose images lie 10.5 Å apart. There, at one mean-value k-point, away from Γ, VASP relaxed 18 defect structures with PBEsol, and then, with r²SCAN+rVV10, the best at each charge that the defect held. A relaxation stops, often at its first step in the second functional, once it is predicted to gain under 4 meV more in the first or 8 meV in the second, and that gain is counted. One that runs out of steps may have up to 50 meV left. The size correction (after Kumagai and Oba) uses a static permittivity of 5.9 to 14.5 by axis.", "An electron that might trap itself beside it wasn't sought. Only the nearest neighbours are listed, so longer bonds may be left out.", "The remaining notes are on the crystal's structure and ground state.", "The gap in r²SCAN+rVV10 is typically 20 to 30% too narrow, by our tests."], "caution": "Some of these results are doubtful; see the notes after them.", "structure": {"cell": {"a": 7.05, "b": 10.491, "c": 6.562, "beta": 107.14}, "sites": [["Ge", "4e", 0.1244, 0.0429, 0.2774], ["Si", "4e", 0.3083, 0.7245, 0.4861], ["S", "4e", 0.0492, 0.664, 0.9], ["S", "4e", 0.2169, 0.5296, 0.4398], ["S", "4e", 0.5084, 0.7355, 0.8039]], "relaxed_in": "r²SCAN+rVV10", "starting_structure": "a calculated one from the Alexandria database"}, "values": {"host_band_gap_eV": 2.9, "stable_charges": null, "transition_levels": [{"charges": "+2/+1", "above_valence_band_eV": null, "below_conduction_band_eV": null}, {"charges": "+1/0", "above_valence_band_eV": null, "below_conduction_band_eV": null}, {"charges": "0/-2", "above_valence_band_eV": null, "below_conduction_band_eV": null}]}, "ground_state": {"method": "r²SCAN+rVV10", "program": "our DFT code", "energy_above_hull_meV_per_atom": 26, "magnetic_order": "none"}, "notes_on_the_results": {"notes": ["VASP then ran HSE06 on five of the defect's structures and on the perfect cell, with the atoms held. Those are the states that were stable in r²SCAN or might become so, and the hybrid hasn't tested any other charge. The valence-band top is the perfect cell's highest level, moved by r²SCAN's step from its k-point to the true top, and the gap of 2.9 eV is HSE06's by our DFT code.", "As the Fermi level rises through the gap, the defect's charge seems to go from +2 to +1, then 0, then −2. (+2/+1) isn't settled, and came out 0.46 eV above the valence-band top and 2.44 eV below the conduction-band bottom. (+1/0) isn't settled, and came out 0.65 eV above the valence-band top and 2.25 eV below the conduction-band bottom. (0/−2) isn't settled: at a charge of −1, its hole might trap itself in so polar a crystal, and no distortion that would trap it was calculated. Whatever that state's energy, the charges 0 and −2 cross 2.70 eV above the valence-band top and 0.20 eV below the conduction-band bottom. The charge of 0 may not be stable at all, since the state at a charge of −1 may lie lower.", "Counting from the valence-band top, the study from r²SCAN+rVV10's energies, in the same gap, has (+2/+1) unsettled at 0.09 eV; (+1/0) at 0.85 eV; (0/−2) unsettled at 2.54 eV. That study's energy at a charge of +1 isn't plain r²SCAN's, whose self-interaction tends to spread a carrier. The trapped hole's energy is taken from its orbital, as calculated in the same structure without that carrier.", "At a charge of 0, it has 3 S at 2.30 to 2.50 Å, where Ge had 3 S at 2.41 to 2.60 Å. At a charge of +1, with one unpaired electron and 49% of the atoms' spin on one Si, it has 3 S at 2.17 to 2.27 Å, where Ge had 3 S at 2.41 to 2.60 Å, and lies 0.6 Å off the site. At a charge of −2, it has 2 S at 2.33 to 2.40 Å, where Ge had 3 S at 2.41 to 2.60 Å (of which 1 S is now 3.61 Å away), and lies 1.2 Å off the site, and one Ge atom has moved 1.2 Å towards the defect's site. At a charge of +2, it has 4 S at 2.12 to 2.28 Å, where Ge had 3 S at 2.41 to 2.60 Å, and lies 1.1 Å off the site, and 3 S atoms have moved 0.6 to 0.8 Å towards the defect's site.", "With self-interaction taken out, the study in r²SCAN traps a hole 0.85 eV from the valence-band top, at a charge of +1. Methods can differ by half an eV or more on such a carrier, even on one structure.", "HSE06 often makes so wide a gap too narrow, by a few tenths of an eV or, in the widest, by over 2 eV, so levels may lie further from one edge or both than is given, and one just inside the true gap may be missed."]}, "run_times": {"this_property": ["Our DFT code, r²SCAN single point, 2 runs (20 atoms): 10 s (24 k-points) and 17 s (90 k-points) on 4 vCPUs (Intel Xeon 6975P-C).", "Our DFT code, r²SCAN single point with band energies, 3 runs (20 atoms, 24 k-points): from 11 s (bands at 17 k-points) to 36 s (bands at 78 k-points) on 4 vCPUs, summing to 65 s.", "Our DFT code, r²SCAN single point with band energies (20 atoms, 48 k-points, bands at 4 k-points): 3 s on one H100 GPU.", "Our DFT code, HSE06 single point with band energies (20 atoms, 24 k-points, bands at 2 k-points): 3.9 min on 16 vCPUs (AMD EPYC).", "Our DFT code, r²SCAN DFPT Γ-point phonons, permittivity and Born charges with their ground state (20 atoms, 32 k-points, further k-points of its own for the field's response): 2.5 min on 4 vCPUs (AMD EPYC 9R45).", "pydefect, finite-size charge corrections, 27 runs: 2 to 10 s each on 4 vCPUs (AMD EPYC), summing to 98 s.", "Its runs, timed or not, include those on the perfect crystal, and the semilocal search for the defect's structures."]}}